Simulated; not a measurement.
{"property": "XPS core-level shifts at a defect", "host": "β-Ga₂O₃", "formula": "Ga2O3", "space_group": "C2/m", "defect": "an interstitial H next to an interstitial H", "symbol": "H_i–H_i(0)", "charge": 0, "series": ["Core-level shifts of the host's atoms around an interstitial guest next to an interstitial H in β-Ga₂O₃"], "method": "Every value is calculated by DFT, and not measured, in the plane-wave PAW program VASP 6.6.1. The cell has 170 sites, on a lattice from r²SCAN in our DFT code, with one mean-value k-point, a cutoff of 410 eV, a finer grid for the density than usual and the PAW files Ga_d_GW, H and O. The start is the lowest state of this charge in an earlier search of many sites, shapes and spins, in r²SCAN and HSE06. Its relaxation is in the meta-GGA r²SCAN, as a closed shell. That state's bonds, charges and core levels are used to choose at most three atoms, within 5.5 Å of the defect. On that structure, r²SCAN, the screened hybrid HSE06 and the GGA PBEsol give each one's binding energy as the difference of two total energies (ΔSCF), without and with a whole core hole. Its electron leaves the cell, the valence electrons relax, and the atoms and the other core electrons are held. The hole has no spin, and there is no spin–orbit coupling. Such an energy holds a constant of the PAW file, so only its shift is given, from a reference in the same supercell. Our own code aligns each cell with the perfect one by its far atoms' core levels, and takes out the potential of a charged defect's images, as Kumagai and Oba's point charges (Phys. Rev. B 89, 195205) in the crystal's calculated static permittivity. Bader charges are from critic2, with the smooth valence density summed in the whole density's basins, so they can differ from all-electron ones. The warm-ups start from neutral atoms' density, which in a charged cell draws a harmless warning from VASP's mixer (BRMIX).", "definitions": "A positive shift is to a higher binding energy. It's that between two peaks of one sample, with one Fermi level, in the limit of few defects. A defect that moves the Fermi level also moves all the peaks together, which isn't counted. A charged defect's own potential is counted, with no screening by free carriers or by a nearby defect of the other sign. The initial-state part is from the Kohn–Sham core level in the ground state, and the screening part is the rest, which is negative where the electrons screen the hole better than at the reference. The final state is the one that an SCF with a closed shell reached, and there are no satellites, widths or intensities. Few atoms lie beside a dilute defect, so a shift doesn't show that its peak could be seen. A small v is a vacancy.", "lab_check": "This method missed its lab check, whose mark was a mean miss of 25%. On 36 shifts of a host's atom with one or two known bonds changed, r²SCAN's mean miss was 0.63 eV, or 56% of the measured shifts' mean size (59% in HSE06 and 52% in PBEsol). Of the 34 that were measured at 0.3 eV or more, it gave 33 the right sign and 1 almost no shift, but it gave the smaller shift of Si–H in silicon the wrong sign. All are lines of O, C, Si, Ge or As, so no metal's line was checked, and none was measured at a lone defect in a bulk crystal. They are of the same bond at a surface, at an interface or in a film, where its strain, screening and charge differ. Our shift was too large in 13 of the 14 where our defect was charged (mostly O–H), and too small in 15 of the 22 where it was neutral. On 6 shifts between two forms of a guest, mostly in heavily doped or implanted samples, r²SCAN's mean miss was 2.55 eV (89%), with every sign right. Most of that miss is from two shifts in SiO₂ between forms of opposite charge, which it made about 2.5 times too large.", "known_error": "In our tests in r²SCAN, a cell about twice as large moved 35 shifts at 16 charged defects by a mean 0.02 eV (1.5% of their mean size) and at most 0.08, and 12 shifts at 6 neutral ones by a mean 0.04 eV (6%) and at most 0.15, at a deep defect in silicon. A cutoff of 600 eV with harder PAW files for the light elements moved 20 shifts by a mean 0.01 eV (0.7%). Like atoms' core levels in the perfect cells differ by up to 0.04 eV, and mostly by under 0.01, so a shift of under 0.1 eV means little. Searching 61 defects again, with three times the random moves, found a lower state at 7 of their 183 stable charges (4%).", "notes": ["H has no core level."], "lines": [{"line": "O 1s", "atom": "O3", "which": "of the O at and around the defect, the one with the largest initial-state shift, which is on or near a site of its own, 1.9 Å from the nearest part of the defect", "neighbours_in_r²SCAN": "3 Ga at 1.83 to 1.94 Å", "Bader_charge_in_r²SCAN_e": -1.3, "against": "the line of O on the same kind of site in the perfect crystal", "shift_eV": {"r²SCAN": -0.12, "HSE06": -0.11, "PBEsol": -0.09}, "shift_from_the_mean_line_of_all_its_sites_eV": {"r²SCAN": -0.35, "HSE06": -0.34, "PBEsol": -0.31}, "agreement_between_methods": "The three methods don't settle the sign, as at least one is within 0.1 eV of zero. They span 0.03 eV, or 28% of their mean size.", "parts_in_r²SCAN_eV": {"initial_state": -0.13, "screening": 0.01}, "alignment_and_images_included_in_r²SCAN_eV": 0.03, "reference_sites_in_r²SCAN": [{"share": 0.33, "neighbours": "4 Ga at 1.87 to 2.08 Å", "Bader_charge_e": -1.31, "shift_from_the_mean_eV": 0.1}, {"share": 0.33, "neighbours": "3 Ga at 1.84 to 1.94 Å", "Bader_charge_e": -1.3, "shift_from_the_mean_eV": 0.12}, {"is_this_atom's": true, "share": 0.33, "neighbours": "3 Ga at 1.84 to 1.94 Å", "Bader_charge_e": -1.3, "shift_from_the_mean_eV": -0.22}]}, {"line": "Ga 2p", "atom": "Ga11", "which": "of the Ga at and around the defect, the one with the largest initial-state shift, which is on or near a site of its own, 2.4 Å from the nearest part of the defect", "neighbours_in_r²SCAN": "6 O at 1.93 to 2.05 Å", "Bader_charge_in_r²SCAN_e": 1.99, "against": "the line of Ga on the same kind of site in the perfect crystal", "shift_eV": {"r²SCAN": 0.07, "HSE06": 0.07, "PBEsol": 0.07}, "shift_from_the_mean_line_of_all_its_sites_eV": {"r²SCAN": 0.03, "HSE06": 0.03, "PBEsol": 0.0}, "agreement_between_methods": "The three methods agree that it's within 0.1 eV of zero. They span 0.00 eV.", "parts_in_r²SCAN_eV": {"initial_state": 0.09, "screening": -0.02}, "alignment_and_images_included_in_r²SCAN_eV": 0.03, "reference_sites_in_r²SCAN": [{"share": 0.5, "neighbours": "4 O at 1.84 to 1.87 Å", "Bader_charge_e": 1.91, "shift_from_the_mean_eV": 0.04}, {"is_this_atom's": true, "share": 0.5, "neighbours": "6 O at 1.94 to 2.08 Å", "Bader_charge_e": 2.0, "shift_from_the_mean_eV": -0.04}]}], "structure_in_r²SCAN": {"shape": "One H lies between the sites, with 1 H at 0.74 Å, 3 O at 1.91 to 2.09 Å and 2 Ga at 2.07 Å. One H lies between the sites, with 1 H at 0.74 Å, 3 O at 1.97 to 2.17 Å and 2 Ga at 2.04 to 2.05 Å. Those two atoms are 0.74 Å apart.", "largest_force_eV_per_Å": 0.02, "triplet_above_the_closed_shell_at_this_structure_and_k_point_eV": 3.64, "nearest_and_most_shifted_atoms": {"columns": "atom, x, y and z (Å from the defect's middle), Bader charge (e), and initial-state shift (eV; Ga 2p and O 1s) from its own site in the perfect crystal, or for one of the defect's own atoms from its reference", "rows": ["H1 0.146 -0.001 -0.337 +0.00 –", "H2 -0.146 0.002 0.338 -0.01 –", "O3 2.006 0.000 0.089 -1.30 -0.13", "O4 -0.820 1.555 1.349 -1.30 -0.10", "O5 -0.819 -1.556 1.353 -1.30 -0.10", "Ga6 -1.249 1.527 -0.461 +1.92 +0.05", "Ga7 -1.248 -1.528 -0.456 +1.92 +0.05", "O8 0.141 -1.539 -1.747 -1.31 -0.02", "O9 0.143 1.538 -1.747 -1.31 -0.02", "O10 -2.254 -0.001 -0.762 -1.29 -0.10", "Ga11 -1.126 0.001 2.525 +1.99 +0.09", "Ga12 2.087 -1.543 -1.083 +1.99 +0.05", "Ga13 2.088 1.541 -1.083 +1.99 +0.06", "Ga14 0.311 -0.004 -3.161 +1.99 +0.05", "Ga15 2.207 0.000 1.910 +1.91 +0.06", "O16 0.798 0.000 3.143 -1.31 +0.07", "O17 3.991 -1.553 -0.782 -1.30 -0.10", "O18 3.991 1.554 -0.780 -1.30 -0.10", "Ga19 -4.133 0.001 -1.062 +2.00 -0.09"]}, "primitive_cell_Å": ["0.0000 3.0398 0.0000", "-1.3888 0.0000 5.6410", "6.1283 -1.5199 0.0022"], "supercell_matrix": [[-2, -2, -1], [-4, 1, 0], [1, -1, -2]], "nearest_image_Å": 12.6}, "run_times": ["r²SCAN relaxation in VASP, with core levels and a triplet's single point (172 atoms): 1,358 s on 16 vCPUs (AMD EPYC).", "r²SCAN relaxation of the perfect cell in VASP, with core levels (170 atoms): 1,010 s on 16 vCPUs (AMD EPYC).", "r²SCAN single points without a core hole and with each, in VASP, from a semilocal warm-up, 3 runs (170 to 172 atoms): 1,488 to 2,180 s each on 16 vCPUs (AMD EPYC).", "HSE06 single point without a core hole, in VASP, from a semilocal warm-up, 2 runs (170 to 172 atoms): 2,408 to 3,136 s each on 16 vCPUs (AMD EPYC).", "HSE06 single point with a core hole, in VASP, from a semilocal warm-up, 7 runs (170 to 172 atoms): 2,048 to 4,076 s each on 16 vCPUs (AMD EPYC, Intel Xeon).", "PBEsol single points without a core hole and with each, in VASP, from a semilocal warm-up, 3 runs (170 to 172 atoms): 653 to 742 s each on 16 vCPUs (AMD EPYC).", "PBEsol single point without a core hole, in VASP, from a semilocal warm-up (170 atoms): 371 s on 16 vCPUs (AMD EPYC).", "r²SCAN single point in VASP, and its Bader charges in critic2, 2 runs (170 to 172 atoms): 614 to 702 s each on 16 vCPUs (AMD EPYC, Intel Xeon)."]}